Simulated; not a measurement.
{"subject": "a clean grain boundary", "material": "HfO2 (monoclinic)", "boundary": "(031) twin boundary", "method": "Plane-wave PAW DFT in our DFT code, at 0 K, without vibrations or spin–orbit coupling. The cell is a periodic bicrystal of 216 atoms, with two equivalent boundaries about 15 Å apart. r²SCAN relaxed its atoms (to 0.01 eV/Å, from a shaken start in place of the program's test for saddles) and its third vector, with the other two held at r²SCAN's bulk lattice. The boundary's energy is the bicrystal's excess over the perfect crystal, on the same k-points in the plane. The work of separation is the energy to part one boundary into two faces in the same repeat, so it has no plastic work and no larger reconstruction. The faces are as the cut leaves them, and may keep part of the boundary. r²SCAN relaxed the faces on a coarser mesh, and their energy is on the bicrystal's. The values in HSE06 and PBEsol are single points on r²SCAN's structures, scaled evenly to each method's own bulk volume. The bicrystal's mesh has 5 k-points (4 in HSE06), a Gaussian smearing of 0.01 eV is extrapolated to none, and the smooth cutoff's middle is 540 eV in r²SCAN, 510 eV in HSE06 and 510 eV in PBEsol. The search for lower electronic states was on for these energies.", "search": "Potentials only proposed the structures. 3,844 trials, many with annealing, varied the grains' slide and the boundary's number of atoms, in one coincidence cell alone, at the crystal's own composition. Most ran on the learned potential NEP89, and the learned potential PET-MAD ranked the best. The first two searches, which were independent, ended on the same energy. r²SCAN relaxed 5 candidates, and this is the lowest that ended soundly, or the simplest within 0.003 J/m² plus 0.7% of it. The cut is the weakest that the potential found among 64 from an anneal on formal charges, with the two weakest compared in r²SCAN.", "lab_check": "Too few measurements could be compared to pass or fail our energies of oxides' boundaries. The mean error of r²SCAN was 0.83 J/m² for 2 loosely measured polycrystals, MgO and Al₂O₃ (45% of their size). Two or three ordered boundaries stood for each.", "our_tests": "These are of samples from all our crystals. Of 62 boundaries searched again, about three times as long and from other seeds, 4 fell by 3 to 5% in energy and no other by over 1%. In 30, grains 1.7 times as thick changed the energy by 1.3% on average (at most 6.5%), and the excess volume by 0.03 Å (10% of its mean). Relaxing 13 again, with no symmetry and the program's own tolerances and test for saddles, left 12 within 0.5%, while one grain of the other transformed. On six, VASP's r²SCAN was within 3% of our DFT code's in the work of separation, and in the energy within 4%, or 0.003 J/m² for a twin of 0.02.", "doubts": ["Its work of separation is an upper bound, as a larger repeat or a further search may find a weaker cut."], "geometry": {"relation": "The upper grain is the lower one turned by 180° about the boundary's normal.", "disorientation_deg": 37, "lower_grain's_directions": {"x": "[100]"}, "r²SCAN_lattice_constants_A": [5.113, 5.182, 5.295], "r²SCAN_beta_deg": 99.5, "space_group": "P2₁/c", "in_series": ["twins by 180° about the boundary's normal"]}, "boundary_energy_J_m2": {"r²SCAN": 1.643, "HSE06": 1.626, "PBEsol": 1.556}, "r²SCAN_plain_faces": {"about": "r²SCAN relaxed the perfect crystal's slab, 14 Å thick or more and in its smallest repeat, at the flat cut on this plane that the potential found weakest. Where the grains' planes differ, it's the mean of their two slabs. Those faces may be polar, and then lie far above the reconstructed ones that a real crystal would have. The work to those faces is the work of that cleaving less the boundary's energy.", "work_of_cleaving_the_perfect_crystal_J_m2": 3.76, "work_of_separation_to_those_faces_J_m2": 2.11}, "r²SCAN_form": {"about": "A bond joins unlike atoms within 2.81 Å, so any between like atoms go uncounted. An atom is disturbed if its nearest shells, of twelve or more atoms, lie, as a root mean square, over a tenth of the shortest bond from their places in either grain. A hole's radius is the distance from its middle to the nearest nucleus. Counts are for one boundary.", "excess_volume_A3_per_A2": 0.3, "repeat_in_coincidence_cells": 1, "repeat's_area_A2": 84.4, "the_boundary's_plane_is": "no mirror or glide plane", "disturbed_atoms_per_nm2": 56.9, "net_bonds_missing_per_nm2": 2.4, "bonds_cut_in_separation_per_nm2": 20.1, "shortest_distances_A": {"bicrystal": {"Hf–Hf": 2.93, "Hf–O": 1.98, "O–O": 2.35}, "bulk": {"Hf–Hf": 3.31, "Hf–O": 2.04, "O–O": 2.53}}, "roomiest_hole's_radius_A": {"bicrystal": 2.21, "bulk": 2.03}}, "r²SCAN_sites": {"about": "The 12 most disturbed of the boundary's unlike sites, and then the bulk's. The bulk's charges and moments are each element's mean.", "columns": ["element", "height_over_the_boundary_A", "in_each_repeat", "bonds", "shortest_bond_A", "mean_bond_A", "voronoi_volume_A3", "bader_charge_e"], "rows": [["O", 0.02, 1, 3, 2.08, 2.09, 13.0, -1.34], ["Hf", 0.02, 1, 7, 2.08, 2.17, 10.8, 2.72], ["Hf", 0.01, 1, 6, 1.99, 2.05, 9.8, 2.6], ["O", 0.02, 1, 4, 2.08, 2.3, 14.2, -1.34], ["O", -0.01, 1, 4, 2.18, 2.28, 14.5, -1.38], ["Hf", -0.01, 1, 6, 2.07, 2.18, 10.9, 2.74], ["O", 1.3, 1, 3, 1.99, 2.09, 12.8, -1.33], ["O", -1.26, 1, 3, 1.99, 2.09, 12.8, -1.33], ["O", 0.01, 1, 4, 2.04, 2.22, 12.3, -1.4], ["O", -0.03, 1, 4, 2.07, 2.28, 13.3, -1.38], ["O", -1.3, 1, 3, 1.99, 2.06, 13.3, -1.31], ["O", -0.02, 1, 3, 2.06, 2.09, 14.4, -1.29], ["Hf", "bulk", null, 7, 2.04, 2.15, 9.2, 2.73], ["O", "bulk", null, 4, 2.14, 2.2, 12.2, -1.36], ["O", "bulk", null, 3, 2.04, 2.08, 13.2, -1.36]]}, "band_edges_eV": {"about": "The bicrystal's levels are of its sampled k-points alone, which can miss their extremes by tenths of an eV, and a level within about 0.05 eV of an edge can't be told from it. The grains' edges are the perfect crystal's, aligned by the potentials at the atoms in their middles, and where the grains differ, the edge nearer to midgap is taken, and their offset alone narrows the cell's gap. A level beyond its edge, or a gap wider than the crystal's, comes from that sampling or the thin grains, and means only that no level was found in the gap there.", "r²SCAN": {"gap": 3.98, "the_perfect_crystal's_gap": 4.59, "highest_filled_level_over_the_valence_edge": 0.23, "lowest_empty_level_over_the_conduction_edge": -0.36}, "HSE06": {"gap": 5.08, "the_perfect_crystal's_gap": 5.71, "highest_filled_level_over_the_valence_edge": 0.2, "lowest_empty_level_over_the_conduction_edge": -0.42}, "PBEsol": {"gap": 3.48, "the_perfect_crystal's_gap": 3.97, "highest_filled_level_over_the_valence_edge": 0.21, "lowest_empty_level_over_the_conduction_edge": -0.26}}, "r²SCAN_other_forms": [{"repeat_in_coincidence_cells": 1, "boundary_energy_J_m2": 1.651, "excess_volume_A3_per_A2": 0.44}, {"repeat_in_coincidence_cells": 1, "boundary_energy_J_m2": 1.669, "excess_volume_A3_per_A2": 0.48}], "r²SCAN_structure": {"about": "The relaxed bicrystal, in Cartesian Å. One boundary lies at z = 15.05, and the other at about -1.", "cell": [[5.113, 0.0, 0.0], [-2.5, 16.503, 0.0], [-0.861, -4.932, 30.109]], "atoms": ["O 0.27 0.48 0.38", "O 0.27 16.28 0.45", "O 1.78 8.62 0.49", "O 1.51 5.94 0.50", "Hf -1.67 12.72 0.63", "O 3.86 4.36 0.71", "Hf 0.87 10.48 0.75", "O -0.77 7.14 0.85", "Hf 4.63 2.44 1.05", "O 2.22 14.57 1.14", "O -0.87 11.04 1.65", "O -0.46 13.80 1.80", "O 0.92 3.60 1.87", "Hf -1.20 15.78 1.88", "O 1.89 12.07 1.88", "Hf 2.73 7.74 2.00", "Hf 0.01 5.53 2.03", "O 3.36 2.12 2.56", "O 1.51 9.67 2.67", "O 0.65 1.12 2.72", "Hf 1.27 13.88 2.90", "O 3.40 6.02 3.05", "O 0.45 15.84 3.08", "O 1.09 7.11 3.24", "O -1.28 8.83 3.28", "Hf 3.07 10.86 3.38", "O -2.28 15.16 3.63", "Hf 1.70 2.80 3.66", "Hf 4.20 0.59 4.03", "O 0.63 4.68 4.08", "O 2.42 12.66 4.33", "Hf 0.46 8.93 4.37", "O -0.31 10.92 4.47", "O 0.06 13.61 4.52", "Hf 2.20 5.93 4.77", "O 2.96 3.96 4.79", "O 2.53 1.30 4.95", "O 0.16 2.23 5.04", "O 2.01 10.23 5.22", "Hf -1.61 14.27 5.44", "Hf 0.84 12.06 5.72", "O 1.55 7.72 5.80", "O -0.26 -0.28 5.85", "O -1.18 6.06 5.91", "Hf -0.45 4.05 5.92", "O -0.73 8.81 6.09", "O 2.09 -1.02 6.53", "Hf 1.33 0.98 6.56", "O -0.88 12.67 6.67", "O 1.13 5.29 6.68", "O 1.92 13.72 6.77", "Hf 2.65 9.35 7.05", "Hf -0.04 7.16 7.19", "O 0.70 2.79 7.48", "O 1.49 11.21 7.56", "O 3.50 3.84 7.57", "Hf 3.78 -0.98 7.69", "O 3.03 1.02 7.72", "O 3.34 7.70 8.16", "Hf -2.05 12.45 8.32", "O -1.32 10.44 8.33", "O 0.26 0.28 8.39", "O 1.07 8.79 8.45", "Hf 1.77 4.45 8.53", "Hf 4.23 2.23 8.80", "O 0.60 6.27 9.02", "O 2.45 14.27 9.20", "O 2.59 -1.30 9.29", "O -0.34 12.54 9.46", "Hf 0.41 10.58 9.47", "O 2.55 2.90 9.72", "O 2.93 5.59 9.78", "Hf 2.15 7.57 9.87", "O 0.20 3.85 9.92", "O 1.98 11.82 10.17", "Hf 0.92 -0.59 10.21", "Hf 0.91 13.70 10.59", "O -0.22 1.34 10.62", "Hf -0.45 5.64 10.86", "O -1.22 7.67 10.96", "O 1.52 9.39 11.01", "O 2.17 0.66 11.17", "O -0.78 10.48 11.20", "Hf 1.34 2.62 11.34", "O 4.46 -1.12 11.52", "O 1.10 6.83 11.58", "O -0.75 14.38 11.69", "Hf 2.61 10.98 12.21", "Hf -0.12 8.77 12.25", "O 0.73 4.43 12.36", "Hf 3.82 0.72 12.37", "O 1.70 12.90 12.37", "O 3.08 2.70 12.45", "O 3.49 5.46 12.59", "O 0.40 1.93 13.11", "Hf -2.02 14.06 13.20", "O -1.73 9.36 13.39", "Hf 1.74 6.03 13.50", "O -1.24 12.15 13.53", "Hf -0.83 3.78 13.61", "O 1.11 10.56 13.75", "O 0.83 7.88 13.75", "O 2.35 0.22 13.80", "O -0.27 -0.48 13.86", "O 1.60 13.54 15.03", "O 2.74 6.97 15.04", "Hf 2.04 9.02 15.04", "O 0.49 5.09 15.05", "Hf 0.19 12.01 15.05", "O 1.58 -2.25 15.06", "Hf 3.23 -1.04 15.07", "O -0.84 2.27 15.07", "Hf 0.77 0.95 15.07", "O 2.94 4.40 15.08", "O -0.28 -0.50 16.28", "O 0.84 7.88 16.31", "O 1.10 10.57 16.35", "O 2.34 0.20 16.35", "Hf -0.84 3.75 16.54", "Hf 1.76 6.01 16.56", "O -1.23 12.17 16.58", "O -1.72 9.39 16.66", "Hf 0.52 -2.42 16.95", "O 0.38 1.91 17.05", "O -1.63 5.44 17.51", "O 3.07 2.69 17.71", "O 1.70 12.94 17.73", "O 0.73 4.40 17.76", "Hf 3.82 0.70 17.79", "Hf -0.12 8.78 17.80", "Hf -2.51 11.00 17.87", "O 1.77 -2.10 18.47", "O 1.11 6.82 18.47", "O -0.63 -1.11 18.64", "Hf 1.34 2.60 18.82", "O -0.80 10.47 18.90", "O 2.16 0.65 18.98", "O 1.52 9.41 19.03", "O -1.21 7.65 19.06", "Hf -0.43 5.63 19.22", "Hf 3.44 -2.77 19.55", "O -0.22 1.32 19.56", "O 1.98 11.84 19.93", "Hf 0.92 -0.57 19.99", "Hf 2.15 7.59 20.14", "O 0.22 3.83 20.23", "O 2.94 5.57 20.30", "O 2.55 2.83 20.44", "Hf 0.40 10.62 20.58", "O -0.35 12.58 20.64", "O 2.61 -1.27 20.89", "O -0.15 -2.22 20.95", "O 0.62 6.29 21.01", "Hf -0.87 2.20 21.40", "Hf 1.83 4.44 21.55", "O 1.06 8.83 21.57", "O -1.29 10.51 21.79", "O -1.77 7.74 21.82", "O 0.27 0.29 21.82", "Hf -2.01 12.51 21.83", "Hf 3.77 -0.94 22.53", "O 1.49 11.28 22.53", "O -1.59 3.83 22.54", "O 3.04 1.06 22.57", "O 0.69 2.74 22.79", "Hf -0.07 7.14 22.80", "Hf -2.49 9.37 22.95", "O 1.13 5.28 23.34", "O -0.71 -2.71 23.40", "O 1.64 -3.66 23.46", "O 2.10 -1.01 23.71", "Hf 1.35 0.95 23.77", "O -0.80 8.74 23.91", "O -1.19 6.00 24.05", "O 1.54 7.74 24.12", "Hf -0.40 3.99 24.21", "Hf 0.84 12.15 24.36", "O -0.23 -0.27 24.43", "O 1.98 10.25 24.79", "Hf 0.82 -2.16 24.81", "Hf 2.19 5.94 25.13", "O 2.97 3.92 25.29", "O 0.23 2.16 25.32", "O -0.41 10.92 25.37", "O 2.55 1.10 25.46", "Hf 0.41 8.98 25.54", "O -0.24 -3.82 25.71", "O 0.64 4.75 25.88", "O 2.48 -2.83 25.89", "Hf -0.85 0.57 26.49", "Hf 1.87 2.79 26.55", "Hf -2.06 10.87 26.56", "O 1.02 7.17 26.59", "O 0.05 -1.37 26.62", "O -1.32 8.89 26.64", "O -1.73 6.13 26.84", "O 1.37 9.67 27.30", "Hf 3.73 -2.52 27.40", "O -1.64 2.18 27.69", "O 2.98 -0.60 27.77", "Hf 0.00 5.57 27.79", "Hf -2.52 7.82 27.81", "O -0.59 11.38 28.00", "O 0.65 1.00 28.01", "O 0.92 3.69 28.05", "O -0.58 -4.44 28.07", "O -1.19 7.17 29.28", "Hf 0.98 10.62 29.28", "O -2.52 9.30 29.28", "Hf 1.02 -3.89 29.29", "O 2.67 -2.68 29.29", "O 1.26 6.48 29.31", "Hf 1.56 -0.44 29.31", "Hf -0.29 2.55 29.31", "O -0.99 4.60 29.32", "O 0.16 -1.96 29.33"]}, "run_times": ["search for the boundary's low forms, on the learned potential NEP89 (in LAMMPS) and the learned potential PET-MAD, 4 runs: 2,318 to 3,126 s each on 16 vCPUs (AMD EPYC).", "r²SCAN relaxation of the bulk, in our DFT code (12 atoms): 27 s on 16 vCPUs (AMD EPYC).", "r²SCAN relaxation of one form of the boundary, with single points of it and of the perfect crystal, in our DFT code, 2 runs (216 atoms): 620 to 686 s each on 16 vCPUs (AMD EPYC 9755).", "r²SCAN relaxation of one form of the boundary, with single points of it and of the perfect crystal, in our DFT code, 3 runs (222 atoms): 195 to 519 s each on 32 vCPUs (AMD EPYC 9755, Intel Xeon).", "r²SCAN single points of the bicrystal and the perfect crystal, in our DFT code (216 atoms): 779 s on 32 vCPUs (Intel Xeon).", "search for the weakest cut, on the learned potential PET-MAD (216 atoms): 693 s on 16 vCPUs (AMD EPYC).", "r²SCAN relaxation and single point of the cleaved cell, in our DFT code (216 atoms): 1,646 s on 32 vCPUs (AMD EPYC 9755).", "search for the weakest cut, by annealing on formal charges and then on the learned potential PET-MAD (216 atoms): 474 s on 16 vCPUs (AMD EPYC).", "r²SCAN relaxation and single point of the cleaved cell, in our DFT code, 3 runs (108 to 216 atoms): 28 to 49 s each on one H100.", "HSE06 relaxation of the bulk, in our DFT code (12 atoms): 187 s on 16 vCPUs (AMD EPYC).", "HSE06 single points of the bicrystal and the perfect crystal, in our DFT code (216 atoms): 196 s on one H100.", "HSE06 single point of the cleaved cell, in our DFT code (216 atoms): 176 s on one H100.", "PBEsol relaxation of the bulk, in our DFT code (12 atoms): 27 s on 16 vCPUs (AMD EPYC).", "PBEsol single points of the bicrystal and the perfect crystal, in our DFT code (216 atoms): 20 s on one H100.", "PBEsol single point of the cleaved cell, in our DFT code (216 atoms): 24 s on one H100.", "r²SCAN single points of the bicrystal and the perfect crystal, in our DFT code, 2 runs (222 atoms): 34 to 50 s each on one H100.", "search for the perfect crystal's weakest flat cut, on the learned potential PET-MAD (108 atoms): 174 s on 8 vCPUs (Intel Xeon)."]}